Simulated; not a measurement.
{"formula": "Rb3Ce(AsO4)2", "space_group": "P-3m1", "property": "effective masses", "method": {"name": "r²SCAN+U without spin–orbit coupling or phonons, as the bare bands' conductivity masses, averaged over each edge's carriers at 300 K", "program": "The DFT code and BoltzTraP2 26.3.1"}, "notes": ["A carrier's mass is the harmonic mean over directions.", "The distance to the next band is the least at one k-point, among the states within 0.1 eV of the edge.", "A density-of-states mass is that of one band with both spins which would hold as many carriers.", "The moments are held in their order, which a real crystal may have lost at 300 K. Another order, even of nearly the same energy, can halve or double a heavy mass.", "Values are capped at 50 mₑ. A heavier mass is only rough, and the interpolation's noise can make it far too light.", "These masses can depend strongly on the U, and with the same U two codes differed by a quarter in one of our tests. Real carriers in such a crystal may hop as small polarons, which are left out.", "The remaining notes are on the crystal's structure and ground state.", "In our tests on UO₂, CeO₂ and CeF₃, the gap in r²SCAN+U was about 1 to 3 eV too narrow (against the measured gaps in Chen and Kaltsoyannis, J. Phys. Chem. C 126, 11426, 2022; Lukens et al., Chemical Science, 2023; and Itoh et al., Journal of Luminescence, 2009).", "r²SCAN+U can choose the wrong magnetic order, or give one to a crystal that really has none."], "caution": "Some of these results are doubtful; see the notes after them.", "values": {"electron_mass_mₑ": 15, "electron_masses_by_direction_mₑ": {"in the ab plane": 10, "along c": "over 50"}, "electron_density_of_states_mass_mₑ": 13, "effective_density_of_conduction_states_at_300_K_per_cm3": 1.2e+21, "conduction_bottom_at": "L", "distance_to_the_next_conduction_band_of_its_spin_eV": 0.0, "distance_to_the_conduction_bottom_of_the_other_spin_eV": 0.13, "hole_mass_mₑ": "over 50", "hole_masses_by_direction_mₑ": {"in the ab plane": "over 50", "along c": "over 50"}, "hole_density_of_states_mass_mₑ": 27, "effective_density_of_valence_states_at_300_K_per_cm3": 3.5e+21, "valence_top_at": "K", "distance_to_the_next_valence_band_of_its_spin_eV": 2.5, "distance_to_the_valence_top_of_the_other_spin_eV": 2.5}, "structure": {"cell": {"a": 6.063, "c": 7.963}, "sites": [["Rb", "1a", 0, 0, 0], ["Rb", "2d", "1/3", "2/3", 0.2959], ["Ce", "1b", 0, 0, 0.5], ["As", "2d", "1/3", "2/3", 0.7541], ["O", "2d", "1/3", "2/3", 0.9611], ["O", "6i", 0.1825, 0.8175, 0.6735]], "relaxed_in": "r²SCAN+U (U = 1 eV on Ce)", "starting_structure": "a calculated one from the Alexandria database"}, "ground_state": {"method": "r²SCAN+U", "program": "dft", "energy_above_hull_meV_per_atom": 0, "magnetic_order": "ferromagnetic", "kind_of_order_is_decided_in_this_method": false}, "notes_on_the_results": {"notes": ["The conduction band comes within 0.02 eV of its bottom at M too.", "Electrons, whose edge lies at L: 10.5 mₑ in the ab plane and 170 along c, with a harmonic mean of 15.3. Their band comes within 0.02 eV of that edge at M, where the gap counts as direct. Their density-of-states mass, that of one band with both spins which would hold as many carriers as all their valleys do, is 13.5 mₑ. At the edge's own wavevector, the next band of its spin lies 0.19 eV higher. Among the states within 0.1 eV of the edge, that vertical distance falls to zero. The other spin's edge lies about 0.13 eV higher.", "The valence band comes within 0.02 eV of its top at M too.", "Holes, whose edge lies at K: 34000 mₑ in the ab plane and 1100 along c, with a harmonic mean of 3000. Their band comes within 0.02 eV of that edge at M, where the gap counts as direct. Their density-of-states mass, that of one band with both spins which would hold as many carriers as all their valleys do, is 26.9 mₑ. At the edge's own wavevector, the next band of its spin lies 2.51 eV lower. Among the states within 0.1 eV of the edge, that vertical distance falls to about 2.50 eV. The other spin's edge lies about 2.50 eV lower.", "HSE06 puts the conduction bottom at Γ, so the electrons' masses may differ from these.", "HSE06 puts the valence top at Γ, so the holes' masses may differ from these.", "The gap of these bands, 2.12 eV, is well under HSE06's, 3.79, so their edges may be other states than the real ones, or have other shapes.", "The conduction band may be cerium's 4f, which r²SCAN misplaces.", "The remaining notes are on the crystal's structure and ground state.", "The magnetic order is undecided, since the lowest states are too close to rank with confidence."], "on_the_method": {"known_error": "We have no test on magnets or on bands as narrow as its electrons' and holes', whose masses depend strongly on the functional and the U, and whose real carriers often hop as small polarons."}}, "run_times": {"this_property": ["r²SCAN+U single point with band energies, 5 runs (14 atoms, 144 k-points, spin-polarised): from 22 s (bands at 38 k-points) to 78 s (bands at 320 k-points) on 16 vCPUs (Intel Xeon), summing to 4.3 min.", "r²SCAN+U single point with band energies (14 atoms, 144 k-points, bands at 2 k-points, spin-polarised): 76 s on 4 vCPUs (Intel Xeon).", "BoltzTraP2, band interpolation and Boltzmann transport (14 atoms, 6 bands, 259 irreducible k-points): 4 s on 4 vCPUs (AMD EPYC).", "Together these used 74 vCPU-minutes."]}}